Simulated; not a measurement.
{"formula": "InAs", "space_group": "F-43m", "property": "a dopant's or impurity's charge states, levels and formation energy", "of": {"defect": "Ga on In's site"}, "series": ["Guests on In's site in InAs (F-43m)", "Ga on In's site in different crystals"], "results": {"r²SCAN+rVV10": {"method": {"name": "r²SCAN+rVV10 supercell at one k-point, searched from several starting structures in PBEsol, corrected for its size, and set against HSE06's band edges, with the energies of the states that are stable or nearly so from a larger supercell of 128 atoms at four k-points", "program": "VASP 6.6.1 for the supercells and the alignment of the band edges, and our DFT code for the host's permittivities, gap in HSE06 and competing phases, with our own scripts for the search, the relaxations and the size correction", "known_error": "As it's run here, against 16 measured levels of s and p elements on a site (12 in Si or Ge), this method was 0.09 eV off on average, or 7% of the gap (34% at worst), where guessing mid-gap is 31% off. That passed our mark. It gave no value for 2 more. For impurities of all sorts it missed our pass mark in Ge, since it lacked over a fifth of the levels and it often mistook the change from one guest to another: 29 levels were 24% of the gap off on average, and mostly too high. The tests of the method as it's run here weren't blind: the calculation, and our rules for which values count, were refined after results on those cases had been seen, though nothing was fitted to them. Formation energies were checked only for 8 interstitial 3d metals in Si, and were 0.43 eV (16%) from measured ones on average, and mostly too low.", "formation_energies": "They are VASP's, all shifted by under 0.01 eV, which is our DFT code's difference from it on single points at a charge of 0, each with its own elements. That is because VASP's PAW files here are lighter."}, "values": {"host_band_gap_in_HSE06_eV": 0.43, "stable_charges": [0], "transition_levels": [], "formation_energy_with_fermi_level_at_valence_band_top_eV": {"0": 0.14}, "formation_energy_with_fermi_level_in_mid_gap_eV": 0.14, "growth_for_these_energies": {"favours_the_defect": "most", "chemical_potentials_from_elements_at_0_K_eV": {"Ga": -0.88, "In": -0.72}, "in_equilibrium_with": ["solid GaAs from the Materials Project"]}}, "bader_charges": {"method": "Bader's partition of r²SCAN+rVV10's density in our DFT code, on VASP's structures and spins, in units of e. They are usually much smaller than formal charges.", "by_the_cell's_charge": {"0": {"guest": 0.78, "atom_that_it_replaces": 0.84, "nearest_neighbours": [{"element": "As", "count": 4, "mean_charge": -0.81, "in_the_perfect_crystal": -0.84}]}}}, "second_code": {"method": "Our DFT code repeated the stable states in r²SCAN+rVV10 as single points on VASP's structures and spins, with its own PAW files and its own energies of the elements. It then searched each for a lower electronic state, with the spin free and the atoms held. The structures, the band edges, any change in a larger supercell and any hydrogen-like estimate are taken from the first calculation, so those aren't checked.", "formation_energy_from_the_elements_in_mid_gap": {"VASP_eV": -0.02, "dft_eV": -0.02}, "search_by_charge": {"0": "It found no state more than 0.05 eV lower."}}}, "HSE06": {"method": {"name": "HSE06 supercell at one k-point, with the atoms relaxed from where r²SCAN+rVV10 left them after a search in PBEsol, and corrected for its size, with r²SCAN+rVV10's changes of energy in a larger supercell of 128 atoms at four k-points", "program": "Our DFT code, after the semilocal runs in VASP 6.6.1, with our own scripts for the search, the relaxations and the size correction", "known_error": "As it's run here, against 18 measured levels of s and p elements on a site (13 in Si or Ge), this method was 0.08 eV off on average, or 9% of the gap (36% at worst), and mostly too high, where guessing mid-gap is 32% off. That passed our mark. For impurities of all sorts it missed our pass mark in Ge, since it lacked over a fifth of the levels and it often mistook the change from one guest to another: 30 levels were 24% of the gap off on average, and mostly too high. The tests of the method as it's run here weren't blind: the calculation, and our rules for which values count, were refined after results on those cases had been seen, though nothing was fitted to them."}, "values": {"host_band_gap_eV": 0.43, "stable_charges": [0], "transition_levels": []}}, "DD-RSH-CAM": {"method": {"name": "DD-RSH-CAM supercell at one k-point, with the atoms relaxed from where r²SCAN+rVV10 left them after a search in PBEsol, and corrected for its size, with r²SCAN+rVV10's changes of energy in a larger supercell of 128 atoms at four k-points", "program": "Our DFT code, after the semilocal runs in VASP 6.6.1, with our own scripts for the search, the relaxations and the size correction", "known_error": "As it's run here, against 16 measured levels of s and p elements on a site (13 in Si or Ge), this method was 0.10 eV off on average, or 10% of the gap (42% at worst), and mostly too high, where guessing mid-gap is 31% off. That passed our mark. It gave no value for 2 more. For impurities of all sorts it missed our pass mark in Ge, since it lacked over a fifth of the levels and it often mistook the change from one guest to another: 30 levels were 23% of the gap off on average, and mostly too high. The tests of the method as it's run here weren't blind: the calculation, and our rules for which values count, were refined after results on those cases had been seen, though nothing was fitted to them."}, "values": {"host_band_gap_eV": 0.53, "stable_charges": [0], "transition_levels": []}}}, "agreement": "The functionals r²SCAN+rVV10, HSE06 and DD-RSH-CAM agree that this defect stays neutral, with no donor or acceptor level. These results aren't independent: the hybrids start from r²SCAN+rVV10's structures and spins, or from each other's, and try no other charge, and r²SCAN+rVV10 takes HSE06's band edges.", "formation_energy_from_the_elements_in_mid_gap": {"about": "The guest comes from its element at 0 K, and any atom that it replaces returns to its own, so no compound limits their chemical potentials. The Fermi level is in the middle of HSE06's gap, and each method has its own lowest charge there. The elements have r²SCAN's structures and magnetic orders in each method, but for weak moments and moves worth under 0.05 eV, and any change that r²SCAN found in a larger supercell is added in each. Unless it's noted otherwise, the r²SCAN and rev-vdW-DF2 values are VASP's, shifted by our DFT code's difference from it on single points in r²SCAN. The HSE06 value comes from the same code and supercells as its levels, with no dispersion forces. The rev-vdW-DF2 value comes from single points in VASP on r²SCAN's structures and spins, at each charge within 0.5 eV of the lowest in r²SCAN. HSE06's and rev-vdW-DF2's formation energies haven't been checked against measurements.", "r²SCAN+rVV10": {"program": "VASP, shifted towards our DFT code", "charge": 0, "energy_eV": -0.02}, "HSE06": {"program": "our DFT code", "charge": 0, "energy_eV": -0.13, "by_charge_with_fermi_level_at_valence_band_top_eV": {"0": -0.13}}, "rev-vdW-DF2": {"program": "VASP, shifted towards our DFT code", "charge": 0, "energy_eV": -0.28}, "agreement": {"on_the_sign": "too near zero to tell", "spread_eV": 0.26, "spread_as_percent_of_the_mean_size": 181}}, "explaining_quantities": {"about": "These are for the first supercell, and the charges that came out stable, except those whose energy is only an estimate. Each functional relaxes from the last one's structure, and stops once it's predicted to gain under 8 meV more (16 in r²SCAN, after its first step), so distances may be a few hundredths of an Å off its own minimum, or still the last one's. One k-point can split bonds that should be equal, by as much as 6% for a soft centre in a narrow gap, and so a splitting of that size doesn't show a real distortion. A guest's move off its site may be false too. Orbitals are Kohn–Sham ones at the supercell's one k-point, which misses the band edges, and count from that functional's own valence-band top with no correction for the cell's charge, so they aren't transition levels. The nearest atoms needn't all be bonded.", "host_band_edges_on_r²SCAN+rVV10's_structure_with_the_mean_potentials_aligned": {"r²SCAN+rVV10": {"valence_band_top_eV": 0.0, "conduction_band_bottom_eV": 0.13}, "HSE06": {"valence_band_top_eV": -0.16, "conduction_band_bottom_eV": 0.26}}, "host_static_permittivity_in_HSE06_principal_values": [14.7, 14.7, 14.7], "r²SCAN+rVV10": {"moments_and_shares": "within VASP's atomic spheres", "nearest_atoms_of_the_replaced_atom_Å": {"As": [2.63, 2.63, 2.64, 2.64]}, "by_charge": {"0": {"no_atom_moved_in_this_functional": true, "nearest_atoms_Å": {"As": [2.49, 2.5, 2.5, 2.5]}, "guest_off_its_site_Å": 0.02, "largest_move_of_a_host_atom_Å": 0.15, "the_cell's_moment_μB": 0, "highest_filled_orbital": {"eV": -0.1, "percent_on_the_guest": 1}, "lowest_empty_orbital": {"eV": 1.48, "percent_on_the_guest": 6}}}}, "HSE06": {"moments_and_shares": "Hirshfeld's and Voronoi's, in our DFT code", "nearest_atoms_of_the_replaced_atom_Å": {"As": [2.63, 2.63, 2.64, 2.64]}, "by_charge": {"0": {"no_atom_moved_in_this_functional": true, "nearest_atoms_Å": {"As": [2.49, 2.5, 2.5, 2.5]}, "guest_off_its_site_Å": 0.02, "largest_move_of_a_host_atom_Å": 0.15, "the_cell's_moment_μB": 0, "highest_filled_orbital": {"eV": -0.16, "percent_on_the_guest": 1}, "lowest_empty_orbital": {"eV": 1.89, "percent_on_the_guest": 4}}}}, "DD-RSH-CAM": {"moments_and_shares": "Hirshfeld's and Voronoi's, in our DFT code", "nearest_atoms_of_the_replaced_atom_Å": {"As": [2.63, 2.63, 2.64, 2.64]}, "by_charge": {"0": {"no_atom_moved_in_this_functional": true, "nearest_atoms_Å": {"As": [2.49, 2.5, 2.5, 2.5]}, "guest_off_its_site_Å": 0.02, "largest_move_of_a_host_atom_Å": 0.15, "the_cell's_moment_μB": 0, "highest_filled_orbital": {"eV": -0.15, "percent_on_the_guest": 1}, "lowest_empty_orbital": {"eV": 1.98, "percent_on_the_guest": 5}}}}}, "structure": {"host": {"relaxed_in": "r²SCAN+rVV10", "relaxed_by": "our DFT code", "cell": {"a": 6.082}, "sites": [["In", "4a", 0, 0, 0], ["As", "4c", 0.25, 0.25, 0.25]], "starting_structure": "a measured one from the Crystallography Open Database"}, "defect_in_r²SCAN+rVV10": {"supercell_vectors_Å": [[9.123, 0.0, -9.123], [0.0, 9.123, -9.123], [9.123, 9.123, 0.0]], "the_16_nearest_atoms_from_the_guest_by_charge_Å": {"0": [["As", 1.43, 1.45, 1.43], ["As", -1.43, 1.45, -1.43], ["As", -1.45, -1.43, 1.45], ["As", 1.45, -1.43, -1.45], ["In", -3.02, -3.0, 0.01], ["In", 3.03, -3.0, 0.0], ["In", -3.01, 0.02, -3.02], ["In", 0.01, -3.01, -3.02], ["In", 0.0, -3.0, 3.03], ["In", 3.02, 0.03, 3.02], ["In", -3.02, 0.02, 3.02], ["In", 3.03, 0.02, -3.02], ["In", 0.01, 3.04, -3.02], ["In", 3.01, 3.04, 0.0], ["In", 0.0, 3.04, 3.02], ["In", -3.02, 3.04, 0.0]]}}}, "notes": {"on all the methods": ["Charges from +2 to −2 were calculated, in a supercell of 54 atoms whose images lie 12.9 Å apart. There, at one mean-value k-point, away from Γ, VASP relaxed 18 defect structures with PBEsol, and then, with r²SCAN+rVV10, the best at each charge that the defect held. A relaxation stops, often at its first step in the second functional, once it is predicted to gain under 4 meV more in the first or 8 meV in the second (16 after its first step), and that gain is counted. One that runs out of steps may have up to 50 meV left. The size correction (after Kumagai and Oba) uses a static permittivity of 14.7, from our DFT code's perturbation theory with HSE06. Of the structures in PBEsol, 4 began from random distortions, at a charge of 0. Where PBEsol left other forms near the best there, the lowest few were relaxed in r²SCAN+rVV10 too. That stage found no clearly lower state that is counted.", "At a charge of 0, it has 4 As at 2.49 Å, where In had 4 As at 2.63 Å.", "An electron that might trap itself beside it wasn't sought.", "Only the nearest neighbours are listed, so longer bonds may be left out.", "Every value leaves out spin–orbit coupling, which in r²SCAN+rVV10 narrows the host's gap by 0.11 eV (80%).", "The host was relaxed with its symmetry kept. On a coarser k-mesh that both codes took, VASP's gap with the supercell's PAW files differs from our DFT code's in HSE06 by −0.006 eV (−1.5%), and in DD-RSH-CAM by −0.042 eV (−7.8%). The conduction-band bottom is set by our DFT code's gap, so depths below it from VASP's cells would change by as much against VASP's own.", "DD-RSH-CAM's share of exact exchange comes from the electronic permittivity in HSE06, since r²SCAN nearly closes the gap, and wasn't made self-consistent. Fitted to the screening in the random-phase approximation on r²SCAN's bands, its inverse range is 1.17 Å⁻¹.", "Spin–orbit coupling closes the host's gap in r²SCAN, or nearly does, and may invert its bands, so that gap's change may understate how far the edges move.", "The search can still miss a lower structure. In 91 settled defects of a random sample, twelve further random starting structures at each charge that they held lowered the least energy at some Fermi level by over 0.1 eV in 11, in r²SCAN's first supercell. The median of those falls was 0.4 eV (17% of the gap), and the largest 1.9 eV. Counting unstable charges too, 27 of 424 states fell by over 0.1 eV. This record's values include no such further random structures.", "To scale any error here, 0.1 eV is 23% of this crystal's gap in HSE06. The tests and other runs of ours that the methods' notes cite mostly used earlier builds of the programs."], "on r²SCAN+rVV10": ["Aligned by the mean electrostatic potential, HSE06's valence-band top lies 0.16 eV below r²SCAN+rVV10's, and its conduction-band bottom 0.14 eV above r²SCAN+rVV10's, whose gap is 0.13 eV with the supercell's settings. Unless it is said below, a deep level stays put while those edges move, so its depth changes by that edge's shift.", "With r²SCAN+rVV10, VASP also relaxed the states that are stable or nearly so in a larger supercell, of 128 atoms whose images lie 17.2 Å apart, and corrected them likewise. That changed their energies by −0.02 eV at 0. In that cell they and the perfect crystal were last relaxed with four k-points in place of one, which by itself changed their energies by up to 0.01 eV. The results include those changes, while the structures are the first cell's. Any other charge takes the change of the nearest one that was repeated. Counting from the valence-band top, the first cell alone gave no level in the gap.", "The defect is neutral at every Fermi level, with no level in the gap.", "With the Fermi level at the valence-band top, the formation energy is 1.97 eV at a charge of −1 and 3.97 eV at −2. By these runs those charges are never stable, and in a larger cell the defect may not keep them.", "The chemical potentials rest on energies at 0 K in r²SCAN+rVV10, by our DFT code, of the elements, the host and any competing phases, each relaxed within its symmetry and searched for lower magnetic states in small cells. Those phases were picked from lists of known and predicted crystals by earlier calculations and learned potentials' estimates, so one may have been missed. Unmeasured cells that seem to be only the host with a little of the guest weren't counted.", "The formation energy depends only on the difference between the two chemical potentials, and other pairs may give the same."], "on HSE06": ["Our DFT code then relaxed the perfect cell and three of the defect's structures in HSE06, on the same lattice but without dispersion forces. The perfect cell's atoms hardly moved. The valence-band top is the perfect cell's highest level, moved by HSE06's step from its k-point to the true top, and the gap of 0.4 eV is HSE06's by our DFT code.", "At each structure's end our DFT code searched for a lower electronic state, with the net spin free. The atoms were held in that search, so it can miss a state that is lower only once they have moved. For the states that count it found none more than 0.03 eV lower.", "With r²SCAN+rVV10, VASP also relaxed the states that are stable or nearly so in a larger supercell, of 128 atoms whose images lie 17.2 Å apart, and corrected them likewise. That changed their energies by −0.02 eV at 0. In that cell they and the perfect crystal were last relaxed with four k-points in place of one, which by itself changed their energies by up to 0.01 eV. HSE06 wasn't run in that cell, and its energies at those charges are given the same changes. Any other charge takes the change of the nearest one that was repeated.", "The defect is neutral at every Fermi level, with no level found in the gap. No positive state was found to be stable in the gap. No negative state was found to be stable in the gap.", "Counting from the valence-band top, the study from r²SCAN+rVV10's energies, in the same gap, has no level in the gap.", "The defect's own relaxation in HSE06 gained 0.00 eV at 0, 0.00 eV at −1 and 0.01 eV at −2."], "on DD-RSH-CAM": ["Our DFT code then relaxed the perfect cell and three of the defect's structures in DD-RSH-CAM, on the same lattice but without dispersion forces. The perfect cell's atoms hardly moved. The valence-band top is the perfect cell's highest level, moved by DD-RSH-CAM's step from its k-point to the true top, and the gap of 0.5 eV is DD-RSH-CAM's by our DFT code. DD-RSH-CAM's share of exact exchange falls from 100% at short range to 8% at long range, which is the inverse of the crystal's electronic permittivity, and is half way between at 0.4 Å.", "At each structure's end our DFT code searched for a lower electronic state, with the net spin free. The atoms were held in that search, so it can miss a state that is lower only once they have moved. For the states that count it found none more than 0.03 eV lower.", "With r²SCAN+rVV10, VASP also relaxed the states that are stable or nearly so in a larger supercell, of 128 atoms whose images lie 17.2 Å apart, and corrected them likewise. That changed their energies by −0.02 eV at 0. In that cell they and the perfect crystal were last relaxed with four k-points in place of one, which by itself changed their energies by up to 0.01 eV. DD-RSH-CAM wasn't run in that cell, and its energies at those charges are given the same changes. Any other charge takes the change of the nearest one that was repeated.", "The defect is neutral at every Fermi level, with no level found in the gap. No positive state was found to be stable in the gap. No negative state was found to be stable in the gap.", "Counting from the valence-band top, the study from r²SCAN+rVV10's energies, in HSE06's gap of 0.4 eV, has no level in the gap.", "The defect's own relaxation in DD-RSH-CAM gained 0.00 eV at 0, 0.00 eV at −1 and 0.01 eV at −2."]}, "run_times": ["HSE06 single point, with a search for lower states, in our DFT code (54 atoms): 202 s on 8 vCPUs (AMD EPYC).", "HSE06 relaxation, with a search for lower states, in our DFT code (54 atoms): 110 s on 8 vCPUs (AMD EPYC).", "HSE06 band edges of the host in our DFT code (2 atoms): 5 s on 16 vCPUs (AMD EPYC).", "HSE06 relaxation, with a search for lower states, in our DFT code, 3 runs (54 atoms): 15 to 25 s each on one H200.", "DD-RSH-CAM single point, with a search for lower states, in our DFT code (54 atoms): 654 s on 8 vCPUs (Intel Xeon).", "DD-RSH-CAM relaxation, with a search for lower states, in our DFT code (54 atoms): 127 s on 8 vCPUs (AMD EPYC).", "DD-RSH-CAM band edges of the host in our DFT code (2 atoms): 8 s on 16 vCPUs (AMD EPYC).", "DD-RSH-CAM relaxation, with a search for lower states, in our DFT code, 3 runs (54 atoms): 17 to 23 s each on one H200.", "HSE06 single point of a reference in our DFT code, 2 runs (1 to 4 atoms): 15 to 23 s each on 8 vCPUs (AMD EPYC).", "r²SCAN+rVV10 single point, with a search for lower states, in our DFT code, 2 runs (54 atoms): 44 to 123 s each on 8 vCPUs (AMD EPYC, Intel Xeon).", "r²SCAN+rVV10 single point of a reference in our DFT code, 2 runs (1 to 4 atoms): 3 s each on 8 vCPUs (AMD EPYC)."]}